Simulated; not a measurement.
{"formula": "Li2ThSnCl8", "space_group": "P-1", "property": "effective masses", "method": {"name": "r²SCAN+rVV10 without spin–orbit coupling or phonons, as the bare bands' conductivity masses, averaged over each edge's carriers at 300 K", "program": "The DFT code and BoltzTraP2 26.3.1"}, "notes": ["A carrier's mass is the harmonic mean over directions.", "The distance to the next band is the least at one k-point, among the states within 0.1 eV of the edge.", "In reality an actinide's 5f bands are much changed by spin–orbit coupling and by correlation, which are left out, so the figures for any edge that is made of them are only a rough guide.", "Coordinates of k are in the reciprocal axes of the conventional cell.", "The remaining notes are on the crystal's structure and ground state.", "The gap of a halide in r²SCAN+rVV10 is typically 25 to 35% too narrow, by our tests."], "caution": "Some of these results are doubtful; see the notes after them.", "values": {"electron_mass_mₑ": 3.2, "electron_masses_by_direction_mₑ": {"along c": 1.2, "at 21° from [110]": 23, "at 22° from [1−10]": 30}, "electron_density_of_states_mass_mₑ": 7.7, "effective_density_of_conduction_states_at_300_K_per_cm3": 5.4e+20, "conduction_bottom_at": "Γ", "distance_to_the_next_conduction_band_eV": 0.03, "hole_mass_mₑ": 2.5, "hole_masses_by_direction_mₑ": {"at 4° from c": 0.98, "at 21° from [1−10]": 6.2, "at 19° from [110]": 26}, "hole_density_of_states_mass_mₑ": 4.8, "effective_density_of_valence_states_at_300_K_per_cm3": 2.6e+20, "valence_top_at": "zone-boundary point k = (0.5, 0, −0.5)", "distance_to_the_next_valence_band_eV": 1.07}, "structure": {"cell": {"a": 6.309, "b": 6.535, "c": 8.562, "alpha": 72.21, "beta": 90.04, "gamma": 78.61}, "sites": [["Li", "2i", 0.4535, 0.363, 0.6716], ["Th", "1a", 0, 0, 0], ["Sn", "1b", 0, 0, 0.5], ["Cl", "2i", 0.1088, 0.2382, 0.1817], ["Cl", "2i", 0.1011, 0.2592, 0.7024], ["Cl", "2i", 0.3952, 0.7465, 0.0572], ["Cl", "2i", 0.4122, 0.7403, 0.5533]], "relaxed_in": "r²SCAN+rVV10", "starting_structure": "a calculated one from the Alexandria database"}, "ground_state": {"method": "r²SCAN+rVV10", "program": "dft", "energy_above_hull_meV_per_atom": 83, "magnetic_order": "none"}, "notes_on_the_results": {"notes": ["HSE06 puts the conduction bottom at zone-boundary point k = (0, 0.5, 0), so the electrons' masses may differ from these.", "With spin–orbit coupling the conduction bottom is at a point near k = (0.08, −0.17, 0), so the electrons' masses may differ from these."], "on_the_method": {"known_error": "We have no test on bands as narrow as its electrons', whose masses depend strongly on the functional, and whose real carriers often hop as small polarons."}}, "run_times": {"this_property": ["r²SCAN+rVV10 single point with band energies, 5 runs (12 atoms, 40 k-points): from 10 s (bands at 99 k-points) to 26 s (bands at 303 k-points) on 16 vCPUs (Intel Xeon), summing to 84 s.", "r²SCAN+rVV10 single point with band energies (12 atoms, 40 k-points, bands at 1 k-point): 16 s on 4 vCPUs (Intel Xeon).", "BoltzTraP2, band interpolation and Boltzmann transport (12 atoms, 8 bands, 630 irreducible k-points): 12 s on 4 vCPUs (AMD EPYC).", "Together these used 24 vCPU-minutes."]}}